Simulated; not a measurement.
{"formula": "SrCaCuO2Cl2", "space_group": "I4mm", "property": "magnetic ground state among collinear orders", "method": {"name": "r²SCAN+U (U = 3 eV on Cu)", "program": "dft", "known_error": "It can choose the wrong order, or give one to a crystal that really has none, and on three antiferromagnets of divalent Cu in our tests, r²SCAN with a U made the strongest coupling 1.3 to 1.9 times the measured one. Its competing phases and elements may have used any of our builds. Put on one zero, their energies agreed within 0.13 meV per atom in nine of ten, but about one magnetic run in fifty ended in another state."}, "notes": ["The moments are spins alone, and a site's is that within a sphere whose radius is about 0.4 of its atom's shortest bond.", "In our tests on ten oxides and oxychlorides of divalent Cu, the gap in r²SCAN with a U missed measured ones by 0.4 eV on average, and was from 1.0 too narrow to 0.4 too wide."], "caution": "Some of these results are doubtful; see the notes after them.", "structure": {"cell": {"a": 3.914, "c": 15.491}, "sites": [["Sr", "2a", 0, 0, 0], ["Ca", "2a", 0, 0, 0.2087], ["Cu", "2a", 0, 0, 0.6129], ["O", "4b", 0, 0.5, 0.1128], ["Cl", "2a", 0, 0, 0.4251], ["Cl", "2a", 0, 0, 0.7882]], "relaxed_in": "r²SCAN+U (U = 3 eV on Cu)", "starting_structure": "a calculated one from the Open Quantum Materials Database"}, "values": {"magnetic_order": "antiferromagnetic", "kind_of_order_is_decided_in_this_method": true, "net_moment_μB_per_formula_unit": 0.0, "site_moments_μB": {"Cu": [0.59, -0.59]}, "list_of_orders": [{"order": "the ground state's order (spins opposed in all of the Cu–Cu pairs at 3.91 Å and half at 8.23 Å)", "energy_meV_per_magnetic_atom": -170}, {"order": "spins opposed in half of the Cu–Cu pairs at 3.91 Å and half at 8.23 Å", "energy_meV_per_magnetic_atom": -75}, {"order": "parallel spins (0.4 μB on Cu)", "energy_meV_per_magnetic_atom": 0}, {"order": "spins opposed in none of the Cu–Cu pairs at 3.91 Å and all at 8.23 Å (0.3 μB on Cu)", "energy_meV_per_magnetic_atom": 27}]}, "ground_state": {"method": "r²SCAN+U", "program": "dft", "energy_above_hull_meV_per_atom": 7}, "notes_on_the_results": {"notes": ["By their coarse meshes of k-points, the list's energies can be several meV off.", "Spins are opposed in all of the Cu–Cu pairs at 3.91 Å and in none at 5.54 Å. The spins form alternating (110) layers, 2.8 Å apart. The pairs that O bridges at over 140° are Cu–O–Cu at 3.91 Å (180°), all opposed.", "This is the lowest state found from five collinear starts. The list's distances and energies, per Cu, are from rougher runs with fewer k-points, on the structure relaxed from parallel spins. With the full k-points, and relaxed only where that promised a gain, this state lies 175 meV per Cu below parallel spins. Relaxing this order promised next to no gain, so its structure is the one to which the parallel start relaxed. The list leaves out the state without moments, which lies at +46. In the list, the states at 0 and +27 are metals.", "The electrons with a U may settle in several states, and this is the lowest that a search found in this cell."]}}